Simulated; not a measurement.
{"material": "amorphous Al₀.₈Hf₀.₂O₀.₉₇N₀.₄₂ on GaN", "family": "amorphous insulators on GaN and silicon carbide", "design": {"channel": "GaN", "host": "Al", "guest": "Hf", "share": 0.2, "nitrogen": 0.3}, "what": "one periodic stack of amorphous Al₀.₈Hf₀.₂O₀.₉₇N₀.₄₂ and GaN(0001), with two interfaces", "formula": "Al43Ga120Hf11H18N145O58", "method": "Quenched from the melt with the learned potential PET-MAD, and partly relaxed in r²SCAN with the channel's inner planes held. The barriers use this stack's line-up, HSE06 edges for the channel, and dielectric-dependent PBE0 edges for the vibrating glass. The channel is two mirrored halves, whose backs are capped with hydrogen and face each other across a gap.", "check_against_measurements": {"summary": "Barriers for holes were compared with 18 photoemission values from three groups, mostly of simple oxides on GaN. A change of insulator within one group's values was 0.63 eV off, against 1.03 eV for predicting no change, but among the metal oxides alone it was hardly better than predicting no change. Barriers for electrons failed the same check (1.6 eV off, no better than no change), and oxynitrides, the interface's own dipole and the other properties are unchecked.", "properties": {"barrier for holes": {"bar": "missed, with an error in a change of 0.63 eV, where 0.5 was allowed and predicting no change gives 1.03", "least_change_taken_as_resolved": "0.65 eV"}}, "failed": {"barrier for electrons": "an error in a change of 1.63 eV, against a bar of 0.50 and 1.60 for predicting no change"}}, "known_limit": "Against 12 measured cases on GaN and SiC, ten of this method's conduction edges were within about 0.8 eV, as often high as low. MgO's was about 3 eV too low, and that of an oxide of Al and Ti 1.5 eV too high. So a change in the barrier for electrons between insulators was no better than predicting none.", "caveats": ["By our own rule, a cell is partly crystallised if its cations' strongest Bragg peak is over half a perfect crystal's. Glassy ones have 0.15 to 0.4 of it, and some lie between.", "The hybrid's gaps of these glasses can miss those of real films by about 2 eV either way. Silica's is 9.9 eV against a measured 8.9 (Afanas'ev and Stesmans, 2000), and MgO's barriers on GaN are 2.3 eV for holes and 0.1 for electrons, against a measured 1.2 and 2.8 (Supardan and colleagues, 2019)."], "against_photoemission": "This very pair wasn't compared. In the check's Al₂O₃ on GaN, the insulator's conduction edge over the channel's valence edge is 0.13 eV above the median of 3 series of measurements (whose values span 0.8 eV), and the barrier for holes is within 0.1 eV of the median of 2 series of measurements (whose values span 0.8 eV). Nitrogen moves the valence edge, and this design may miss by another amount.", "quench_ps": 13.8, "partly_crystallised": false, "strongest_bragg_peak_of_the_cations": 0.272, "barriers_ev": {"electrons": 1.859, "holes": 0.118}, "r2scan_gap_at_one_k_point_ev": 1.136, "largest_force_left_ev_angstrom": 0.088, "structure_from_learned_potential": {"lattice_angstrom": [[9.567, 5.524, 0.0], [-9.567, 5.524, 0.0], [0.0, 0.0, 45.835]], "sites_fractional": [["Ga", 0.9992, 0.493, 0.6117], ["Ga", 0.1616, 0.8301, 0.6097], ["Ga", 0.0037, 0.0051, 0.6096], ["Ga", 0.1677, 0.3344, 0.6125], ["Ga", 0.3308, 0.6641, 0.6125], ["Ga", 0.3321, 0.1692, 0.6088], ["Ga", 0.5006, 0.5043, 0.6145], ["Ga", 0.6628, 0.833, 0.6141], ["Ga", 0.492, 0.9952, 0.6104], ["Ga", 0.6635, 0.3236, 0.6164], ["Ga", 0.8302, 0.6702, 0.6126], ["Ga", 0.8364, 0.166, 0.6136], ["N", 0.1645, 0.6636, 0.5977], ["N", 0.3275, 0.9982, 0.5968], ["N", 0.1682, 0.1722, 0.5963], ["N", 0.3339, 0.4994, 0.5986], ["N", 0.4972, 0.8312, 0.5982], ["N", 0.5066, 0.3387, 0.5998], ["N", 0.6643, 0.6681, 0.5986], ["N", 0.8306, 0.9978, 0.5992], ["N", 0.6657, 0.1628, 0.5994], ["N", 0.8288, 0.4968, 0.6017], ["N", 0.9958, 0.8321, 0.5968], ["N", 1.0, 0.3288, 0.5974], ["Ga", 0.1667, 0.6656, 0.5552], ["Ga", 0.3326, 0.9994, 0.5545], ["Ga", 0.167, 0.168, 0.5544], ["Ga", 0.3338, 0.4997, 0.5559], ["Ga", 0.4998, 0.8325, 0.5556], ["Ga", 0.5027, 0.3358, 0.5563], ["Ga", 0.6661, 0.6672, 0.556], ["Ga", 0.8322, 0.9996, 0.556], ["Ga", 0.6673, 0.167, 0.5561], ["Ga", 0.832, 0.4992, 0.5568], ["Ga", 0.9992, 0.8328, 0.5548], ["Ga", 0.0004, 0.3322, 0.5553], ["N", 0.0, 0.5, 0.5415], ["N", 0.1667, 0.8333, 0.5415], ["N", 0.0, 0.0, 0.5415], ["N", 0.1667, 0.3333, 0.5415], ["N", 0.3333, 0.6667, 0.5415], ["N", 0.3333, 0.1667, 0.5415], ["N", 0.5, 0.5, 0.5415], ["N", 0.6667, 0.8333, 0.5415], ["N", 0.5, 0.0, 0.5415], ["N", 0.6667, 0.3333, 0.5415], ["N", 0.8333, 0.6667, 0.5415], ["N", 0.8333, 0.1667, 0.5415], ["Ga", 0.0, 0.5, 0.4988], ["Ga", 0.1667, 0.8333, 0.4988], ["Ga", 0.0, 0.0, 0.4988], ["Ga", 0.1667, 0.3333, 0.4988], ["Ga", 0.3333, 0.6667, 0.4988], ["Ga", 0.3333, 0.1667, 0.4988], ["Ga", 0.5, 0.5, 0.4988], ["Ga", 0.6667, 0.8333, 0.4988], ["Ga", 0.5, 0.0, 0.4988], ["Ga", 0.6667, 0.3333, 0.4988], ["Ga", 0.8333, 0.6667, 0.4988], ["Ga", 0.8333, 0.1667, 0.4988], ["N", 0.1667, 0.6667, 0.4849], ["N", 0.3333, 1.0, 0.4849], ["N", 0.1667, 0.1667, 0.4849], ["N", 0.3333, 0.5, 0.4849], ["N", 0.5, 0.8333, 0.4849], ["N", 0.5, 0.3333, 0.4849], ["N", 0.6667, 0.6667, 0.4849], ["N", 0.8333, 1.0, 0.4849], ["N", 0.6667, 0.1667, 0.4849], ["N", 0.8333, 0.5, 0.4849], ["N", 0.0, 0.8333, 0.4849], ["N", 1.0, 0.3333, 0.4849], ["Ga", 0.1667, 0.6667, 0.4422], ["Ga", 0.3333, 1.0, 0.4422], ["Ga", 0.1667, 0.1667, 0.4422], ["Ga", 0.3333, 0.5, 0.4422], ["Ga", 0.5, 0.8333, 0.4422], ["Ga", 0.5, 0.3333, 0.4422], ["Ga", 0.6667, 0.6667, 0.4422], ["Ga", 0.8333, 1.0, 0.4422], ["Ga", 0.6667, 0.1667, 0.4422], ["Ga", 0.8333, 0.5, 0.4422], ["Ga", 0.0, 0.8333, 0.4422], ["Ga", 1.0, 0.3333, 0.4422], ["N", 0.0, 0.5, 0.4282], ["N", 0.1667, 0.8333, 0.4282], ["N", 0.0, 0.0, 0.4282], ["N", 0.1667, 0.3333, 0.4282], ["N", 0.3333, 0.6667, 0.4282], ["N", 0.3333, 0.1667, 0.4282], ["N", 0.5, 0.5, 0.4282], ["N", 0.6667, 0.8333, 0.4282], ["N", 0.5, 0.0, 0.4282], ["N", 0.6667, 0.3333, 0.4282], ["N", 0.8333, 0.6667, 0.4282], ["N", 0.8333, 0.1667, 0.4282], ["Ga", 0.0, 0.5, 0.3855], ["Ga", 0.1667, 0.8333, 0.3855], ["Ga", 0.0, 0.0, 0.3855], ["Ga", 0.1667, 0.3333, 0.3855], ["Ga", 0.3333, 0.6667, 0.3855], ["Ga", 0.3333, 0.1667, 0.3855], ["Ga", 0.5, 0.5, 0.3855], ["Ga", 0.6667, 0.8333, 0.3855], ["Ga", 0.5, 0.0, 0.3855], ["Ga", 0.6667, 0.3333, 0.3855], ["Ga", 0.8333, 0.6667, 0.3855], ["Ga", 0.8333, 0.1667, 0.3855], ["N", 0.1667, 0.6667, 0.3715], ["N", 0.3333, 1.0, 0.3715], ["N", 0.1667, 0.1667, 0.3715], ["N", 0.3333, 0.5, 0.3715], ["N", 0.5, 0.8333, 0.3715], ["N", 0.5, 0.3333, 0.3715], ["N", 0.6667, 0.6667, 0.3715], ["N", 0.8333, 1.0, 0.3715], ["N", 0.6667, 0.1667, 0.3715], ["N", 0.8333, 0.5, 0.3715], ["N", 0.0, 0.8333, 0.3715], ["N", 1.0, 0.3333, 0.3715], ["H", 0.3333, 1.0, 0.3493], ["H", 0.1667, 0.1667, 0.3493], ["H", 0.3333, 0.5, 0.3493], ["H", 0.5, 0.8333, 0.3493], ["H", 0.6667, 0.6667, 0.3493], ["H", 0.6667, 0.1667, 0.3493], ["H", 0.8333, 0.5, 0.3493], ["H", 0.0, 0.8333, 0.3493], ["H", 1.0, 0.3333, 0.3493], ["Ga", 0.0019, 0.4994, 0.0018], ["Ga", 0.1642, 0.8341, 0.9988], ["Ga", 0.0009, 0.0023, 0.0019], ["Ga", 0.1687, 0.3403, 0.9999], ["Ga", 0.3386, 0.6742, 0.0023], ["Ga", 0.3302, 0.1615, 0.9997], ["Ga", 0.5006, 0.5012, 0.0007], ["Ga", 0.6705, 0.8348, 0.0012], ["Ga", 0.5049, 0.0058, 0.0008], ["Ga", 0.6664, 0.3312, 0.9996], ["Ga", 0.8318, 0.6659, 0.9993], ["Ga", 0.8406, 0.1724, 0.0012], ["N", 0.1681, 0.6704, 0.0134], ["N", 0.3311, 0.9967, 0.014], ["N", 0.1686, 0.172, 0.0132], ["N", 0.3355, 0.5034, 0.0143], ["N", 0.505, 0.8374, 0.0153], ["N", 0.4977, 0.3316, 0.0126], ["N", 0.6678, 0.6655, 0.0143], ["N", 0.8359, 0.0029, 0.0149], ["N", 0.6732, 0.1711, 0.0154], ["N", 0.8332, 0.5006, 0.0133], ["N", 0.9981, 0.8327, 0.0138], ["N", 0.0048, 0.3367, 0.0153], ["Ga", 0.1669, 0.6679, 0.0567], ["Ga", 0.3331, 0.9989, 0.0566], ["Ga", 0.1676, 0.1679, 0.0565], ["Ga", 0.3336, 0.5002, 0.0569], ["Ga", 0.5012, 0.8344, 0.0573], ["Ga", 0.4999, 0.3326, 0.0562], ["Ga", 0.667, 0.6665, 0.0569], ["Ga", 0.8334, 0.0005, 0.0572], ["Ga", 0.6678, 0.1673, 0.0571], ["Ga", 0.8327, 0.4999, 0.0564], ["Ga", 0.9996, 0.8328, 0.0566], ["Ga", 0.0007, 0.3333, 0.0574], ["N", 0.0, 0.5, 0.0706], ["N", 0.1667, 0.8333, 0.0706], ["N", 0.0, 0.0, 0.0706], ["N", 0.1667, 0.3333, 0.0706], ["N", 0.3333, 0.6667, 0.0706], ["N", 0.3333, 0.1667, 0.0706], ["N", 0.5, 0.5, 0.0706], ["N", 0.6667, 0.8333, 0.0706], ["N", 0.5, 0.0, 0.0706], ["N", 0.6667, 0.3333, 0.0706], ["N", 0.8333, 0.6667, 0.0706], ["N", 0.8333, 0.1667, 0.0706], ["Ga", 0.0, 0.5, 0.1133], ["Ga", 0.1667, 0.8333, 0.1133], ["Ga", 0.0, 0.0, 0.1133], ["Ga", 0.1667, 0.3333, 0.1133], ["Ga", 0.3333, 0.6667, 0.1133], ["Ga", 0.3333, 0.1667, 0.1133], ["Ga", 0.5, 0.5, 0.1133], ["Ga", 0.6667, 0.8333, 0.1133], ["Ga", 0.5, 0.0, 0.1133], ["Ga", 0.6667, 0.3333, 0.1133], ["Ga", 0.8333, 0.6667, 0.1133], ["Ga", 0.8333, 0.1667, 0.1133], ["N", 0.1667, 0.6667, 0.1273], ["N", 0.3333, 1.0, 0.1273], ["N", 0.1667, 0.1667, 0.1273], ["N", 0.3333, 0.5, 0.1273], ["N", 0.5, 0.8333, 0.1273], ["N", 0.5, 0.3333, 0.1273], ["N", 0.6667, 0.6667, 0.1273], ["N", 0.8333, 1.0, 0.1273], ["N", 0.6667, 0.1667, 0.1273], ["N", 0.8333, 0.5, 0.1273], ["N", 0.0, 0.8333, 0.1273], ["N", 1.0, 0.3333, 0.1273], ["Ga", 0.1667, 0.6667, 0.17], ["Ga", 0.3333, 1.0, 0.17], ["Ga", 0.1667, 0.1667, 0.17], ["Ga", 0.3333, 0.5, 0.17], ["Ga", 0.5, 0.8333, 0.17], ["Ga", 0.5, 0.3333, 0.17], ["Ga", 0.6667, 0.6667, 0.17], ["Ga", 0.8333, 1.0, 0.17], ["Ga", 0.6667, 0.1667, 0.17], ["Ga", 0.8333, 0.5, 0.17], ["Ga", 0.0, 0.8333, 0.17], ["Ga", 1.0, 0.3333, 0.17], ["N", 0.0, 0.5, 0.184], ["N", 0.1667, 0.8333, 0.184], ["N", 0.0, 0.0, 0.184], ["N", 0.1667, 0.3333, 0.184], ["N", 0.3333, 0.6667, 0.184], ["N", 0.3333, 0.1667, 0.184], ["N", 0.5, 0.5, 0.184], ["N", 0.6667, 0.8333, 0.184], ["N", 0.5, 0.0, 0.184], ["N", 0.6667, 0.3333, 0.184], ["N", 0.8333, 0.6667, 0.184], ["N", 0.8333, 0.1667, 0.184], ["Ga", 0.0, 0.5, 0.2267], ["Ga", 0.1667, 0.8333, 0.2267], ["Ga", 0.0, 0.0, 0.2267], ["Ga", 0.1667, 0.3333, 0.2267], ["Ga", 0.3333, 0.6667, 0.2267], ["Ga", 0.3333, 0.1667, 0.2267], ["Ga", 0.5, 0.5, 0.2267], ["Ga", 0.6667, 0.8333, 0.2267], ["Ga", 0.5, 0.0, 0.2267], ["Ga", 0.6667, 0.3333, 0.2267], ["Ga", 0.8333, 0.6667, 0.2267], ["Ga", 0.8333, 0.1667, 0.2267], ["N", 0.1667, 0.6667, 0.2406], ["N", 0.3333, 1.0, 0.2406], ["N", 0.1667, 0.1667, 0.2406], ["N", 0.3333, 0.5, 0.2406], ["N", 0.5, 0.8333, 0.2406], ["N", 0.5, 0.3333, 0.2406], ["N", 0.6667, 0.6667, 0.2406], ["N", 0.8333, 1.0, 0.2406], ["N", 0.6667, 0.1667, 0.2406], ["N", 0.8333, 0.5, 0.2406], ["N", 0.0, 0.8333, 0.2406], ["N", 1.0, 0.3333, 0.2406], ["H", 0.3333, 1.0, 0.2629], ["H", 0.1667, 0.1667, 0.2629], ["H", 0.3333, 0.5, 0.2629], ["H", 0.5, 0.8333, 0.2629], ["H", 0.6667, 0.6667, 0.2629], ["H", 0.6667, 0.1667, 0.2629], ["H", 0.8333, 0.5, 0.2629], ["H", 0.0, 0.8333, 0.2629], ["H", 1.0, 0.3333, 0.2629], ["N", 0.2669, 0.1007, 0.8432], ["N", 0.5306, 0.0844, 0.7606], ["Al", 0.8432, 0.0056, 0.9476], ["N", 0.0595, 0.8792, 0.8066], ["Al", 0.265, 0.0895, 0.8845], ["Al", 0.2082, 0.9113, 0.8296], ["O", 0.2349, 0.582, 0.8187], ["O", 0.3427, 0.3715, 0.6984], ["N", 0.5069, 0.7016, 0.8173], ["O", 0.8324, 0.0156, 0.909], ["Al", 0.6159, 0.7343, 0.7288], ["Al", 0.4056, 0.2774, 0.8271], ["Al", 0.1428, 0.5946, 0.7868], ["O", 0.1106, 0.7915, 0.6494], ["O", 0.4981, 0.5281, 0.9597], ["Al", 0.926, 0.697, 0.7961], ["O", 0.6428, 0.8389, 0.8681], ["Al", 0.5212, 0.8544, 0.9493], ["Al", 0.7436, 0.3408, 0.8945], ["Al", 0.6843, 0.0071, 0.8894], ["N", 0.2506, 0.9742, 0.7546], ["Al", 0.0004, 0.096, 0.8932], ["O", 0.914, 0.434, 0.9115], ["Al", 0.4934, 0.7213, 0.7765], ["Al", 0.076, 0.0491, 0.8319], ["Al", 0.2773, 0.8257, 0.8889], ["O", 0.8251, 0.1566, 0.7532], ["Al", 0.7424, 0.1938, 0.6789], ["N", 0.3605, 0.1018, 0.7008], ["O", 0.3529, 0.3825, 0.805], ["O", 0.6539, 0.5592, 0.7052], ["N", 0.4895, 0.318, 0.748], ["Hf", 0.4595, 0.1756, 0.9282], ["Al", 0.666, 0.6688, 0.9437], ["O", 0.0025, 0.4928, 0.9613], ["O", 0.3482, 0.1777, 0.6485], ["Hf", 0.0076, 0.5766, 0.8697], ["O", 0.6377, 0.2541, 0.6579], ["Al", 0.4947, 0.7208, 0.891], ["O", 0.1096, 0.1254, 0.7963], ["N", 0.8, 0.4171, 0.8569], ["O", 0.3717, 0.6922, 0.9615], ["O", 0.6368, 0.8241, 0.6548], ["Al", 0.6866, 0.4555, 0.8329], ["N", 0.1334, 0.7977, 0.8618], ["O", 0.046, 0.4214, 0.8591], ["Al", 0.8358, 0.6734, 0.7221], ["Al", 0.6486, 0.039, 0.7398], ["Al", 0.2216, 0.9212, 0.7137], ["O", 0.1835, 0.3378, 0.6539], ["Hf", 0.4861, 0.8491, 0.6789], ["O", 0.8672, 0.6876, 0.7604], ["Hf", 0.924, 0.0947, 0.7805], ["Al", 0.1099, 0.9841, 0.773], ["Al", 0.9216, 0.4626, 0.7242], ["O", 0.6205, 0.8677, 0.7542], ["Al", 0.3755, 0.7578, 0.8288], ["O", 0.0628, 0.1753, 0.858], ["Al", 0.6708, 0.69, 0.6734], ["N", 0.0849, 0.9916, 0.9038], ["N", 0.3299, 0.7352, 0.7699], ["O", 0.0305, 0.1646, 0.6974], ["Al", 0.4914, 0.4429, 0.7214], ["N", 0.9574, 0.6217, 0.7042], ["O", 0.8027, 0.9594, 0.809], ["O", 0.1108, 0.8215, 0.9577], ["O", 0.7742, 0.6409, 0.823], ["O", 0.3647, 0.5562, 0.9091], ["Hf", 0.9813, 0.6316, 0.9354], ["N", 0.6236, 0.0341, 0.7001], ["O", 0.0496, 0.0171, 0.6482], ["O", 0.5286, 0.4079, 0.8534], ["N", 0.5278, 0.0124, 0.9608], ["O", 0.7821, 0.3774, 0.7499], ["O", 0.3178, 0.4432, 0.8601], ["O", 0.1684, 0.4889, 0.6948], ["N", 0.3408, 0.2496, 0.9073], ["O", 0.0627, 0.2778, 0.9078], ["Al", 0.3419, 0.5301, 0.9464], ["N", 0.4583, 0.6755, 0.7045], ["O", 0.6491, 0.293, 0.9602], ["Al", 0.3386, 0.5104, 0.6742], ["O", 0.9974, 0.0052, 0.9605], ["O", 0.8099, 0.6479, 0.9574], ["O", 0.4474, 0.9753, 0.6502], ["N", 0.7848, 0.8135, 0.7085], ["N", 0.5129, 0.5824, 0.7567], ["O", 0.0056, 0.5976, 0.8075], ["N", 0.3547, 0.0046, 0.9028], ["Al", 0.4897, 0.4269, 0.7778], ["Hf", 0.1084, 0.6415, 0.6756], ["Al", 0.3695, 0.9223, 0.7738], ["O", 0.8278, 0.7208, 0.6526], ["Al", 0.63, 0.2796, 0.7731], ["O", 0.7601, 0.2779, 0.7992], ["O", 0.1472, 0.672, 0.9087], ["O", 0.5063, 0.5444, 0.6546], ["Al", 0.1449, 0.3508, 0.873], ["N", 0.0624, 0.4879, 0.7537], ["O", 0.6115, 0.3706, 0.9078], ["Al", 0.6913, 0.1642, 0.9491], ["O", 0.9835, 0.2814, 0.8002], ["O", 0.2982, 0.1133, 0.9601], ["N", 0.8614, 0.1806, 0.9588], ["Hf", 0.2731, 0.6299, 0.7281], ["Hf", 0.2084, 0.1637, 0.6805], ["O", 0.8871, 0.3238, 0.6993], ["N", 0.2748, 0.7866, 0.7045], ["Al", 0.0232, 0.3162, 0.6762], ["Al", 0.4153, 0.1365, 0.7387], ["Al", 0.008, 0.3471, 0.9391], ["Al", 0.0011, 0.8536, 0.6644], ["Hf", 0.8611, 0.2817, 0.8352], ["O", 0.9865, 0.003, 0.7505], ["O", 0.674, 0.1653, 0.91], ["O", 0.3236, 0.6582, 0.6531], ["Hf", 0.4737, 0.4369, 0.8928], ["O", 0.6172, 0.6468, 0.9066], ["O", 0.9269, 0.9062, 0.8554], ["O", 0.7542, 0.1203, 0.8593], ["O", 0.5368, 0.8723, 0.9116], ["O", 0.0158, 0.4687, 0.6508], ["Al", 0.136, 0.9881, 0.9425], ["N", 0.5677, 0.3484, 0.8035], ["O", 0.3706, 0.7565, 0.868], ["Hf", 0.7234, 0.7973, 0.8336], ["O", 0.8615, 0.1858, 0.6536], ["N", 0.0808, 0.9445, 0.6988], ["O", 0.3501, 0.8965, 0.815], ["O", 0.1782, 0.3935, 0.9597], ["Al", 0.3505, 0.5157, 0.8245], ["Al", 0.4585, 0.1276, 0.6674], ["Al", 0.948, 0.9866, 0.7122], ["O", 0.9088, 0.6683, 0.8967], ["Al", 0.0007, 0.8357, 0.8797], ["Al", 0.8972, 0.3333, 0.7708], ["N", 0.6827, 0.8383, 0.9592]]}, "structure_after_r2scan": {"lattice_angstrom": [[9.567, 5.524, 0.0], [-9.567, 5.524, 0.0], [0.0, 0.0, 45.835]], "sites_fractional": [["Ga", 0.0002, 0.4921, 0.6117], ["Ga", 0.1615, 0.8283, 0.6099], ["Ga", 0.0041, 0.0032, 0.6097], ["Ga", 0.1681, 0.3329, 0.6125], ["Ga", 0.3313, 0.6628, 0.6124], ["Ga", 0.3323, 0.1672, 0.609], ["Ga", 0.501, 0.5028, 0.6142], ["Ga", 0.6633, 0.8315, 0.614], ["Ga", 0.4926, 0.9935, 0.6104], ["Ga", 0.6638, 0.322, 0.6163], ["Ga", 0.8302, 0.6685, 0.6124], ["Ga", 0.837, 0.165, 0.6134], ["N", 0.1652, 0.6628, 0.5977], ["N", 0.3278, 0.9965, 0.5968], ["N", 0.1688, 0.1707, 0.5964], ["N", 0.3341, 0.4981, 0.5984], ["N", 0.4978, 0.83, 0.5981], ["N", 0.5066, 0.3367, 0.5996], ["N", 0.6647, 0.6669, 0.5984], ["N", 0.8313, 0.9966, 0.5991], ["N", 0.666, 0.1614, 0.5992], ["N", 0.8294, 0.4955, 0.6015], ["N", 0.9963, 0.8306, 0.5967], ["N", 0.0005, 0.3278, 0.5972], ["Ga", 0.1669, 0.6659, 0.5554], ["Ga", 0.3325, 0.9993, 0.5547], ["Ga", 0.1669, 0.168, 0.5547], ["Ga", 0.3336, 0.4995, 0.556], ["Ga", 0.4999, 0.8324, 0.5557], ["Ga", 0.5027, 0.3356, 0.5564], ["Ga", 0.6661, 0.6669, 0.556], ["Ga", 0.8322, 0.9994, 0.5562], ["Ga", 0.6673, 0.1668, 0.5562], ["Ga", 0.8321, 0.4991, 0.5569], ["Ga", 0.9992, 0.8327, 0.5549], ["Ga", 0.0004, 0.3322, 0.5554], ["N", 0.0, 0.5, 0.5415], ["N", 0.1667, 0.8333, 0.5415], ["N", 0.0, 0.0, 0.5415], ["N", 0.1667, 0.3333, 0.5415], ["N", 0.3333, 0.6667, 0.5415], ["N", 0.3333, 0.1667, 0.5415], ["N", 0.5, 0.5, 0.5415], ["N", 0.6667, 0.8333, 0.5415], ["N", 0.5, 0.0, 0.5415], ["N", 0.6667, 0.3333, 0.5415], ["N", 0.8333, 0.6667, 0.5415], ["N", 0.8333, 0.1667, 0.5415], ["Ga", 0.0, 0.5, 0.4988], ["Ga", 0.1667, 0.8333, 0.4988], ["Ga", 0.0, 0.0, 0.4988], ["Ga", 0.1667, 0.3333, 0.4988], ["Ga", 0.3333, 0.6667, 0.4988], ["Ga", 0.3333, 0.1667, 0.4988], ["Ga", 0.5, 0.5, 0.4988], ["Ga", 0.6667, 0.8333, 0.4988], ["Ga", 0.5, 0.0, 0.4988], ["Ga", 0.6667, 0.3333, 0.4988], ["Ga", 0.8333, 0.6667, 0.4988], ["Ga", 0.8333, 0.1667, 0.4988], ["N", 0.1667, 0.6667, 0.4849], ["N", 0.3333, 1.0, 0.4849], ["N", 0.1667, 0.1667, 0.4849], ["N", 0.3333, 0.5, 0.4849], ["N", 0.5, 0.8333, 0.4849], ["N", 0.5, 0.3333, 0.4849], ["N", 0.6667, 0.6667, 0.4849], ["N", 0.8333, 1.0, 0.4849], ["N", 0.6667, 0.1667, 0.4849], ["N", 0.8333, 0.5, 0.4849], ["N", 0.0, 0.8333, 0.4849], ["N", 1.0, 0.3333, 0.4849], ["Ga", 0.1667, 0.6667, 0.4422], ["Ga", 0.3333, 1.0, 0.4422], ["Ga", 0.1667, 0.1667, 0.4422], ["Ga", 0.3333, 0.5, 0.4422], ["Ga", 0.5, 0.8333, 0.4422], ["Ga", 0.5, 0.3333, 0.4422], ["Ga", 0.6667, 0.6667, 0.4422], ["Ga", 0.8333, 1.0, 0.4422], ["Ga", 0.6667, 0.1667, 0.4422], ["Ga", 0.8333, 0.5, 0.4422], ["Ga", 0.0, 0.8333, 0.4422], ["Ga", 1.0, 0.3333, 0.4422], ["N", 0.0, 0.5, 0.4282], ["N", 0.1667, 0.8333, 0.4282], ["N", 0.0, 0.0, 0.4282], ["N", 0.1667, 0.3333, 0.4282], ["N", 0.3333, 0.6667, 0.4282], ["N", 0.3333, 0.1667, 0.4282], ["N", 0.5, 0.5, 0.4282], ["N", 0.6667, 0.8333, 0.4282], ["N", 0.5, 0.0, 0.4282], ["N", 0.6667, 0.3333, 0.4282], ["N", 0.8333, 0.6667, 0.4282], ["N", 0.8333, 0.1667, 0.4282], ["Ga", 0.0, 0.5, 0.3855], ["Ga", 0.1667, 0.8333, 0.3855], ["Ga", 0.0, 0.0, 0.3855], ["Ga", 0.1667, 0.3333, 0.3855], ["Ga", 0.3333, 0.6667, 0.3855], ["Ga", 0.3333, 0.1667, 0.3855], ["Ga", 0.5, 0.5, 0.3855], ["Ga", 0.6667, 0.8333, 0.3855], ["Ga", 0.5, 0.0, 0.3855], ["Ga", 0.6667, 0.3333, 0.3855], ["Ga", 0.8333, 0.6667, 0.3855], ["Ga", 0.8333, 0.1667, 0.3855], ["N", 0.1667, 0.6667, 0.3715], ["N", 0.3333, 1.0, 0.3715], ["N", 0.1667, 0.1667, 0.3715], ["N", 0.3333, 0.5, 0.3715], ["N", 0.5, 0.8333, 0.3715], ["N", 0.5, 0.3333, 0.3715], ["N", 0.6667, 0.6667, 0.3715], ["N", 0.8333, 1.0, 0.3715], ["N", 0.6667, 0.1667, 0.3715], ["N", 0.8333, 0.5, 0.3715], ["N", 0.0, 0.8333, 0.3715], ["N", 1.0, 0.3333, 0.3715], ["H", 0.3333, 1.0, 0.3493], ["H", 0.1667, 0.1667, 0.3493], ["H", 0.3333, 0.5, 0.3493], ["H", 0.5, 0.8333, 0.3493], ["H", 0.6667, 0.6667, 0.3493], ["H", 0.6667, 0.1667, 0.3493], ["H", 0.8333, 0.5, 0.3493], ["H", 0.0, 0.8333, 0.3493], ["H", 1.0, 0.3333, 0.3493], ["Ga", 0.0014, 0.5, 0.0011], ["Ga", 0.1636, 0.835, 0.9982], ["Ga", 0.0003, 0.0028, 0.0015], ["Ga", 0.1682, 0.341, 0.9994], ["Ga", 0.3381, 0.6749, 0.0019], ["Ga", 0.3297, 0.1622, 0.9992], ["Ga", 0.5003, 0.5021, 0.0004], ["Ga", 0.6699, 0.8353, 0.0007], ["Ga", 0.5042, 0.0066, 0.0004], ["Ga", 0.666, 0.3321, 0.9992], ["Ga", 0.8317, 0.6669, 0.9987], ["Ga", 0.8399, 0.1732, 0.0007], ["N", 0.1676, 0.6713, 0.0132], ["N", 0.3305, 0.9976, 0.0139], ["N", 0.1681, 0.1726, 0.0131], ["N", 0.3352, 0.5042, 0.0141], ["N", 0.5046, 0.838, 0.0152], ["N", 0.4972, 0.3323, 0.0124], ["N", 0.6677, 0.6664, 0.0142], ["N", 0.8355, 0.0036, 0.0147], ["N", 0.6727, 0.1722, 0.0153], ["N", 0.833, 0.5015, 0.0131], ["N", 0.9979, 0.8336, 0.0136], ["N", 0.0045, 0.3376, 0.0151], ["Ga", 0.1669, 0.668, 0.0564], ["Ga", 0.3328, 0.9991, 0.0563], ["Ga", 0.1673, 0.1681, 0.0563], ["Ga", 0.3335, 0.5002, 0.0568], ["Ga", 0.5012, 0.8346, 0.0571], ["Ga", 0.4997, 0.3328, 0.056], ["Ga", 0.6672, 0.6668, 0.0567], ["Ga", 0.8333, 0.0006, 0.057], ["Ga", 0.6676, 0.1673, 0.0569], ["Ga", 0.8327, 0.5, 0.0561], ["Ga", 0.9996, 0.8328, 0.0564], ["Ga", 0.0005, 0.3335, 0.0571], ["N", 0.0, 0.5, 0.0706], ["N", 0.1667, 0.8333, 0.0706], ["N", 0.0, 0.0, 0.0706], ["N", 0.1667, 0.3333, 0.0706], ["N", 0.3333, 0.6667, 0.0706], ["N", 0.3333, 0.1667, 0.0706], ["N", 0.5, 0.5, 0.0706], ["N", 0.6667, 0.8333, 0.0706], ["N", 0.5, 0.0, 0.0706], ["N", 0.6667, 0.3333, 0.0706], ["N", 0.8333, 0.6667, 0.0706], ["N", 0.8333, 0.1667, 0.0706], ["Ga", 0.0, 0.5, 0.1133], ["Ga", 0.1667, 0.8333, 0.1133], ["Ga", 0.0, 0.0, 0.1133], ["Ga", 0.1667, 0.3333, 0.1133], ["Ga", 0.3333, 0.6667, 0.1133], ["Ga", 0.3333, 0.1667, 0.1133], ["Ga", 0.5, 0.5, 0.1133], ["Ga", 0.6667, 0.8333, 0.1133], ["Ga", 0.5, 0.0, 0.1133], ["Ga", 0.6667, 0.3333, 0.1133], ["Ga", 0.8333, 0.6667, 0.1133], ["Ga", 0.8333, 0.1667, 0.1133], ["N", 0.1667, 0.6667, 0.1273], ["N", 0.3333, 1.0, 0.1273], ["N", 0.1667, 0.1667, 0.1273], ["N", 0.3333, 0.5, 0.1273], ["N", 0.5, 0.8333, 0.1273], ["N", 0.5, 0.3333, 0.1273], ["N", 0.6667, 0.6667, 0.1273], ["N", 0.8333, 1.0, 0.1273], ["N", 0.6667, 0.1667, 0.1273], ["N", 0.8333, 0.5, 0.1273], ["N", 0.0, 0.8333, 0.1273], ["N", 1.0, 0.3333, 0.1273], ["Ga", 0.1667, 0.6667, 0.17], ["Ga", 0.3333, 1.0, 0.17], ["Ga", 0.1667, 0.1667, 0.17], ["Ga", 0.3333, 0.5, 0.17], ["Ga", 0.5, 0.8333, 0.17], ["Ga", 0.5, 0.3333, 0.17], ["Ga", 0.6667, 0.6667, 0.17], ["Ga", 0.8333, 1.0, 0.17], ["Ga", 0.6667, 0.1667, 0.17], ["Ga", 0.8333, 0.5, 0.17], ["Ga", 0.0, 0.8333, 0.17], ["Ga", 1.0, 0.3333, 0.17], ["N", 0.0, 0.5, 0.184], ["N", 0.1667, 0.8333, 0.184], ["N", 0.0, 0.0, 0.184], ["N", 0.1667, 0.3333, 0.184], ["N", 0.3333, 0.6667, 0.184], ["N", 0.3333, 0.1667, 0.184], ["N", 0.5, 0.5, 0.184], ["N", 0.6667, 0.8333, 0.184], ["N", 0.5, 0.0, 0.184], ["N", 0.6667, 0.3333, 0.184], ["N", 0.8333, 0.6667, 0.184], ["N", 0.8333, 0.1667, 0.184], ["Ga", 0.0, 0.5, 0.2267], ["Ga", 0.1667, 0.8333, 0.2267], ["Ga", 0.0, 0.0, 0.2267], ["Ga", 0.1667, 0.3333, 0.2267], ["Ga", 0.3333, 0.6667, 0.2267], ["Ga", 0.3333, 0.1667, 0.2267], ["Ga", 0.5, 0.5, 0.2267], ["Ga", 0.6667, 0.8333, 0.2267], ["Ga", 0.5, 0.0, 0.2267], ["Ga", 0.6667, 0.3333, 0.2267], ["Ga", 0.8333, 0.6667, 0.2267], ["Ga", 0.8333, 0.1667, 0.2267], ["N", 0.1667, 0.6667, 0.2406], ["N", 0.3333, 1.0, 0.2406], ["N", 0.1667, 0.1667, 0.2406], ["N", 0.3333, 0.5, 0.2406], ["N", 0.5, 0.8333, 0.2406], ["N", 0.5, 0.3333, 0.2406], ["N", 0.6667, 0.6667, 0.2406], ["N", 0.8333, 1.0, 0.2406], ["N", 0.6667, 0.1667, 0.2406], ["N", 0.8333, 0.5, 0.2406], ["N", 0.0, 0.8333, 0.2406], ["N", 1.0, 0.3333, 0.2406], ["H", 0.3333, 1.0, 0.2629], ["H", 0.1667, 0.1667, 0.2629], ["H", 0.3333, 0.5, 0.2629], ["H", 0.5, 0.8333, 0.2629], ["H", 0.6667, 0.6667, 0.2629], ["H", 0.6667, 0.1667, 0.2629], ["H", 0.8333, 0.5, 0.2629], ["H", 0.0, 0.8333, 0.2629], ["H", 1.0, 0.3333, 0.2629], ["N", 0.2689, 0.1004, 0.8428], ["N", 0.5313, 0.0814, 0.7604], ["Al", 0.8424, 0.0058, 0.9472], ["N", 0.0601, 0.8791, 0.8066], ["Al", 0.2657, 0.0895, 0.8841], ["Al", 0.2102, 0.9115, 0.8293], ["O", 0.2372, 0.5803, 0.8184], ["O", 0.344, 0.3686, 0.698], ["N", 0.5083, 0.7, 0.8171], ["O", 0.8317, 0.0149, 0.9088], ["Al", 0.6168, 0.7299, 0.7285], ["Al", 0.4069, 0.2772, 0.8271], ["Al", 0.1436, 0.5909, 0.7868], ["O", 0.1074, 0.7845, 0.6492], ["O", 0.4977, 0.5291, 0.9595], ["Al", 0.9279, 0.6969, 0.7962], ["O", 0.6432, 0.8409, 0.8677], ["Al", 0.5197, 0.8545, 0.949], ["Al", 0.7443, 0.3415, 0.8941], ["Al", 0.6836, 0.0069, 0.8892], ["N", 0.2514, 0.9714, 0.7545], ["Al", 0.9984, 0.0934, 0.8924], ["O", 0.9145, 0.4331, 0.9111], ["Al", 0.4945, 0.7183, 0.7764], ["Al", 0.0782, 0.0488, 0.8316], ["Al", 0.2775, 0.8258, 0.8886], ["O", 0.8262, 0.1531, 0.7528], ["Al", 0.7448, 0.1914, 0.6789], ["N", 0.3617, 0.0991, 0.7008], ["O", 0.3538, 0.3816, 0.8049], ["O", 0.652, 0.5566, 0.7052], ["N", 0.4902, 0.3154, 0.748], ["Hf", 0.4599, 0.176, 0.9275], ["Al", 0.6658, 0.6696, 0.9434], ["O", 0.0018, 0.4918, 0.9609], ["O", 0.3497, 0.1736, 0.6485], ["Hf", 0.0084, 0.577, 0.8683], ["O", 0.6396, 0.251, 0.6573], ["Al", 0.4953, 0.722, 0.8907], ["O", 0.1113, 0.1253, 0.796], ["N", 0.8007, 0.4174, 0.8564], ["O", 0.3712, 0.6923, 0.9613], ["O", 0.6355, 0.8209, 0.6544], ["Al", 0.6865, 0.4556, 0.8326], ["N", 0.1344, 0.7989, 0.8615], ["O", 0.0473, 0.4222, 0.8585], ["Al", 0.8346, 0.6684, 0.722], ["Al", 0.6491, 0.0362, 0.7398], ["Al", 0.2231, 0.9182, 0.7139], ["O", 0.1852, 0.335, 0.6535], ["Hf", 0.4861, 0.8467, 0.6792], ["O", 0.8686, 0.6836, 0.7602], ["Hf", 0.9255, 0.0925, 0.7803], ["Al", 0.112, 0.9839, 0.7731], ["Al", 0.9212, 0.4583, 0.7242], ["O", 0.619, 0.8632, 0.7534], ["Al", 0.3762, 0.756, 0.8288], ["O", 0.0632, 0.1752, 0.8576], ["Al", 0.67, 0.6872, 0.6735], ["N", 0.0856, 0.9921, 0.9036], ["N", 0.3299, 0.7314, 0.7693], ["O", 0.0318, 0.1604, 0.6969], ["Al", 0.4902, 0.4397, 0.7218], ["N", 0.9523, 0.6139, 0.7032], ["O", 0.8007, 0.9542, 0.8081], ["O", 0.1115, 0.8225, 0.9574], ["O", 0.7753, 0.6406, 0.8227], ["O", 0.3654, 0.5584, 0.9091], ["Hf", 0.9827, 0.6315, 0.9344], ["N", 0.6243, 0.0322, 0.6998], ["O", 0.051, 0.0127, 0.648], ["O", 0.5296, 0.411, 0.8531], ["N", 0.527, 0.013, 0.9604], ["O", 0.7817, 0.3721, 0.7495], ["O", 0.3177, 0.4422, 0.8603], ["O", 0.1693, 0.4857, 0.6946], ["N", 0.3408, 0.2496, 0.9067], ["O", 0.0607, 0.277, 0.9073], ["Al", 0.3411, 0.5302, 0.9461], ["N", 0.4599, 0.6716, 0.7035], ["O", 0.6488, 0.2944, 0.9599], ["Al", 0.3407, 0.5083, 0.6741], ["O", 0.9957, 0.0048, 0.9603], ["O", 0.8098, 0.6501, 0.9572], ["O", 0.4481, 0.9726, 0.65], ["N", 0.7861, 0.8099, 0.7079], ["N", 0.5109, 0.5783, 0.756], ["O", 0.0082, 0.5972, 0.808], ["N", 0.3559, 0.0055, 0.9022], ["Al", 0.49, 0.4245, 0.7779], ["Hf", 0.1063, 0.6365, 0.6759], ["Al", 0.3701, 0.9192, 0.7737], ["O", 0.8268, 0.7186, 0.6521], ["Al", 0.6294, 0.2763, 0.7731], ["O", 0.7601, 0.2762, 0.7991], ["O", 0.1483, 0.6738, 0.9086], ["O", 0.507, 0.5421, 0.6539], ["Al", 0.1441, 0.3499, 0.8728], ["N", 0.0623, 0.4855, 0.7535], ["O", 0.6125, 0.3717, 0.9071], ["Al", 0.6903, 0.1654, 0.9488], ["O", 0.984, 0.2798, 0.7999], ["O", 0.2973, 0.1147, 0.9597], ["N", 0.8601, 0.1804, 0.9584], ["Hf", 0.275, 0.6259, 0.7282], ["Hf", 0.211, 0.1595, 0.6807], ["O", 0.8895, 0.321, 0.699], ["N", 0.2753, 0.7819, 0.7042], ["Al", 0.0256, 0.3125, 0.6763], ["Al", 0.4158, 0.1339, 0.7388], ["Al", 0.0067, 0.3467, 0.9385], ["Al", 0.9997, 0.8492, 0.6647], ["Hf", 0.8616, 0.2811, 0.8349], ["O", 0.9882, 0.0012, 0.7503], ["O", 0.673, 0.1658, 0.9098], ["O", 0.3237, 0.6549, 0.6527], ["Hf", 0.4739, 0.4375, 0.8926], ["O", 0.6182, 0.649, 0.9063], ["O", 0.9281, 0.9081, 0.8556], ["O", 0.7551, 0.1216, 0.8594], ["O", 0.537, 0.8729, 0.9115], ["O", 0.0187, 0.4658, 0.6504], ["Al", 0.1355, 0.9892, 0.9423], ["N", 0.5682, 0.3462, 0.8033], ["O", 0.3704, 0.7558, 0.8678], ["Hf", 0.725, 0.7973, 0.8338], ["O", 0.8632, 0.1837, 0.6532], ["N", 0.0821, 0.9402, 0.6986], ["O", 0.35, 0.8932, 0.8145], ["O", 0.178, 0.3929, 0.9593], ["Al", 0.352, 0.5141, 0.8247], ["Al", 0.4611, 0.1252, 0.6678], ["Al", 0.9495, 0.9827, 0.7123], ["O", 0.9095, 0.6681, 0.8962], ["Al", 0.0021, 0.8361, 0.8796], ["Al", 0.8969, 0.3295, 0.7708], ["N", 0.6815, 0.8388, 0.9589]]}, "definitions": "The barrier for holes is the channel's valence edge less the insulator's, and that for electrons is the insulator's conduction edge less the channel's. By our own rule, the glass's valence edge passes over one filled level for every 20 anions, which in oxides usually puts it 0.2 to 0.7 eV under the highest, and with nitrogen can put it further. Its conduction edge passes over up to as many empty levels that are spread over fewer than ten atoms.", "run_times": ["r²SCAN and HSE06 on the channel's crystal (4 atoms): 11 s on 16 vCPUs (Intel Xeon).", "melt, quench and vibrations of the glass with PET-MAD, 6 runs (122 atoms): 2,250 to 2,827 s each on 4 vCPUs (AMD EPYC).", "r²SCAN relaxation of the glass in the DFT code, 6 runs (122 atoms): 107 to 563 s each on 16 vCPUs (AMD EPYC, Intel Xeon).", "levels of the glass in the DFT code, once with HSE06 and twice with dielectric-dependent PBE0, 6 runs (122 atoms): 237 to 898 s each on 16 vCPUs (AMD EPYC, Intel Xeon).", "melt and quench of the insulator on the channel with PET-MAD, 10 runs (305 atoms): 1,563 to 2,465 s each on 16 vCPUs (AMD EPYC).", "r²SCAN relaxation of the stack in the DFT code, 10 runs (395 atoms): 376 to 1,058 s each on 16 vCPUs (AMD EPYC, Intel Xeon)."]}